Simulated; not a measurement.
{"formula": "Li2AgAsSe4", "space_group": "I-4", "property": "effective masses", "method": {"name": "r²SCAN+rVV10 without spin–orbit coupling or phonons, as the bare bands' conductivity masses, averaged over each edge's carriers at 300 K", "program": "The DFT code and BoltzTraP2 26.3.1", "known_error": "In our tests against HSE06 with spin–orbit coupling, r²SCAN's mean masses were 8% off for the electrons of 12 semiconductors and 13% off for the holes of nine, which were mostly too light."}, "notes": ["A carrier's mass is the harmonic mean over directions.", "The distance to the next band is the least at one k-point, among the states within 0.1 eV of the edge.", "Spin–orbit coupling splits a degenerate valence top, and can make the holes' density-of-states mass lighter.", "Coordinates of k are in the reciprocal axes of the conventional cell.", "The remaining notes are on the crystal's structure and ground state.", "r²SCAN+rVV10 puts Cu's and Ag's filled d levels too high, so such a compound's gap is typically 0.6 to 1.1 eV too narrow, and can close."], "structure": {"cell": {"a": 5.911, "c": 11.142}, "sites": [["Li", "2a", 0, 0, 0], ["Li", "2c", 0, 0.5, 0.25], ["Ag", "2b", 0, 0, 0.5], ["As", "2d", 0, 0.5, 0.75], ["Se", "8g", 0.2209, 0.2627, 0.8705]], "relaxed_in": "r²SCAN+rVV10", "starting_structure": "a calculated one from the Alexandria database"}, "values": {"electron_mass_mₑ": 1.1, "electron_masses_by_direction_mₑ": {"in the ab plane": 0.84, "along c": 4.0}, "electron_density_of_states_mass_mₑ": 1.8, "effective_density_of_conduction_states_at_300_K_per_cm3": 6e+19, "conduction_bottom_at": "zone-boundary point k = (0.5, 0.5, 0)", "distance_to_the_next_conduction_band_eV": 2.05, "hole_mass_mₑ": 1.3, "hole_masses_by_direction_mₑ": {"in the ab plane": 1.3, "along c": 1.4}, "hole_density_of_states_mass_mₑ": 3.3, "effective_density_of_valence_states_at_300_K_per_cm3": 1.5e+20, "valence_top_at": "Γ", "distance_to_the_next_valence_band_eV": 0.0}, "ground_state": {"method": "r²SCAN+rVV10", "program": "dft", "energy_above_hull_meV_per_atom": 53, "magnetic_order": "none"}, "notes_on_the_results": {"notes": ["Two bands meet at the valence top, to within 5 meV."]}, "run_times": {"this_property": ["r²SCAN+rVV10 single point with band energies (8 atoms, 4×4×4 k-mesh, bands at 39 k-points): 14 s on 4 vCPUs (Intel Xeon).", "r²SCAN+rVV10 single point with band energies, 5 runs (8 atoms, 4×4×4 k-mesh): from 8 s (bands at 262 k-points) to 18 s (bands at 263 k-points) on 16 vCPUs, summing to 56 s.", "BoltzTraP2, band interpolation and Boltzmann transport (8 atoms, 4 bands, 800 irreducible k-points): 22 s on 4 vCPUs (Intel Xeon).", "Together these used 17 vCPU-minutes."]}}